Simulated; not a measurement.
{"formula": "K2Al2Sb3", "space_group": "P2_1/c", "property": "electric field gradients and quadrupole couplings", "method": {"name": "r²SCAN+rVV10", "program": "dft", "known_error": "In our tests on 74 crystals, 83 quadrupole couplings of various elements lay typically 10% from the measured ones, and within 25% four times in five, though small ones can be far off."}, "notes": ["The gradients are for atoms at rest. Vzz is the tensor's principal value of largest size. A coupling is the size of eQVzz/h, for the isotope's tabulated quadrupole moment Q (Stone, IAEA, INDC(NDS)-0833, 2021). A site's number counts its element's sites in the structure's order.", "Spin–orbit coupling is left out, which can move the gradients at and beside Sb. In our tests it moved some heavy elements' by next to nothing, and Bi's in Bi₂Se₃ by over half.", "The remaining notes are on the crystal's structure and ground state.", "Without spin–orbit coupling, a narrow gap in r²SCAN+rVV10 of a compound of Sb, Te, Hg or Tl can be too wide as well as too narrow."], "caution": "Some of these results are doubtful; see the notes after them.", "structure": {"cell": {"a": 14.762, "b": 7.232, "c": 16.541, "beta": 90.58}, "sites": [["K", "4e", 0.0574, 0.0534, 0.1017], ["K", "4e", 0.1504, 0.5449, 0.019], ["K", "4e", 0.3598, 0.0293, 0.0084], ["K", "4e", 0.4253, 0.5336, 0.1086], ["Al", "4e", 0.0946, 0.738, 0.2618], ["Al", "4e", 0.187, 0.2184, 0.328], ["Al", "4e", 0.3157, 0.7344, 0.3225], ["Al", "4e", 0.4057, 0.2118, 0.2695], ["Sb", "4e", 0.0246, 0.0428, 0.3334], ["Sb", "4e", 0.1712, 0.5572, 0.3891], ["Sb", "4e", 0.2473, 0.6748, 0.6749], ["Sb", "4e", 0.2527, 0.2242, 0.1776], ["Sb", "4e", 0.3358, 0.0514, 0.4026], ["Sb", "4e", 0.4718, 0.5375, 0.3246]], "relaxed_in": "r²SCAN+rVV10", "starting_structure": "a measured one from the Crystallography Open Database"}, "values": {"sites": {"K1": {"Vzz_1e21_V_per_m2": -2.17, "asymmetry": 0.2, "isotope": "39K", "quadrupole_coupling_size_MHz": 3.16, "highest_NQR_line_MHz": 1.59}, "K2": {"Vzz_1e21_V_per_m2": 1.28, "asymmetry": 0.85, "isotope": "39K", "quadrupole_coupling_size_MHz": 1.87, "highest_NQR_line_MHz": 1.04}, "K3": {"Vzz_1e21_V_per_m2": -1.3, "asymmetry": 0.99, "isotope": "39K", "quadrupole_coupling_size_MHz": 1.89, "highest_NQR_line_MHz": 1.09}, "K4": {"Vzz_1e21_V_per_m2": 1.34, "asymmetry": 0.5, "isotope": "39K", "quadrupole_coupling_size_MHz": 1.96, "highest_NQR_line_MHz": 1.02}, "Al1": {"Vzz_1e21_V_per_m2": 0.33, "asymmetry": 0.95, "isotope": "27Al", "quadrupole_coupling_size_MHz": 1.18, "highest_NQR_line_MHz": 0.314}, "Al2": {"Vzz_1e21_V_per_m2": 0.89, "asymmetry": 0.54, "isotope": "27Al", "quadrupole_coupling_size_MHz": 3.14, "highest_NQR_line_MHz": 0.895}, "Al3": {"Vzz_1e21_V_per_m2": -0.62, "asymmetry": 0.75, "isotope": "27Al", "quadrupole_coupling_size_MHz": 2.2, "highest_NQR_line_MHz": 0.605}, "Al4": {"Vzz_1e21_V_per_m2": -0.42, "asymmetry": 0.96, "isotope": "27Al", "quadrupole_coupling_size_MHz": 1.48, "highest_NQR_line_MHz": 0.393}, "Sb1": {"Vzz_1e21_V_per_m2": -11.8, "asymmetry": 0.4, "Vzz_axis": "at 58° to its shortest bond (to Al)", "isotope": "121Sb", "quadrupole_coupling_size_MHz": 154, "highest_NQR_line_MHz": 44.9}, "Sb2": {"Vzz_1e21_V_per_m2": -6.75, "asymmetry": 0.6, "Vzz_axis": "at 41° to its shortest bond (to Al)", "isotope": "121Sb", "quadrupole_coupling_size_MHz": 88.7, "highest_NQR_line_MHz": 25.1}, "Sb3": {"Vzz_1e21_V_per_m2": 33.6, "asymmetry": 0.28, "Vzz_axis": "towards a neighbouring Sb", "isotope": "121Sb", "quadrupole_coupling_size_MHz": 441, "highest_NQR_line_MHz": 130}, "Sb4": {"Vzz_1e21_V_per_m2": 37.4, "asymmetry": 0.15, "Vzz_axis": "towards a neighbouring Sb", "isotope": "121Sb", "quadrupole_coupling_size_MHz": 491, "highest_NQR_line_MHz": 147}, "Sb5": {"Vzz_1e21_V_per_m2": -8.16, "asymmetry": 0.56, "Vzz_axis": "at 34° to its shortest bond (to Al)", "isotope": "121Sb", "quadrupole_coupling_size_MHz": 107, "highest_NQR_line_MHz": 30.5}, "Sb6": {"Vzz_1e21_V_per_m2": -11.7, "asymmetry": 0.21, "Vzz_axis": "at 69° to its shortest bond (to Al)", "isotope": "121Sb", "quadrupole_coupling_size_MHz": 153, "highest_NQR_line_MHz": 45.6}}}, "ground_state": {"method": "r²SCAN+rVV10", "program": "dft", "energy_above_hull_meV_per_atom": 0, "magnetic_order": "none"}, "notes_on_the_results": {"notes": ["By Löwdin's projections, Sb1's p orbital along the axis of Vzz holds 1.49 electrons, and the two across it 1.21 each on average; Sb3's p orbital along the axis of Vzz holds 0.99 electrons, and the two across it 1.38 each on average; Sb4's p orbital along the axis of Vzz holds 0.99 electrons, and the two across it 1.38 each on average. These counts move charge from anions to cations, so they compare only between sites with like neighbours, and to about 0.03 electron. In our tests such counts followed large changes of a gradient, but not always those of about 10%.", "Where the asymmetry is near 1, Vzz's sign and axis say little."]}, "run_times": {"this_property": ["r²SCAN+rVV10 single point with electric field gradients (56 atoms, 24 k-points): 70 s on 16 vCPUs (Intel Xeon).", "r²SCAN+rVV10 single point (56 atoms, 24 k-points): 1.9 min on 16 vCPUs (Intel Xeon).", "Together these used 49 vCPU-minutes."]}}